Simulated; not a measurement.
{"formula": "CoPdTeO6", "space_group": "P-31c", "property": "altermagnetism and spin splitting", "method": {"name": "r²SCAN+U (U = 2.3 eV on Co)", "program": "dft", "known_error": "Its classing of a given order agreed with a second analysis for all 137 antiferromagnets in our tests, and r²SCAN overstated the largest splitting by 40% in the one metal that we set against photoemission (Yang et al., arXiv:2405.12575)."}, "notes": ["These values belong to the calculated collinear order, which may well not be the real one, and another order would have others.", "In the calculated order, spins are opposed in all of the Co–Co pairs at 4.46 Å and in none at 5.09 Å. The real crystal's pattern can be another.", "The remaining notes are on the crystal's structure and ground state.", "In our tests on oxides, the gap in r²SCAN with a U missed measured ones by 0.5 eV on average, and was about as often too wide as too narrow.", "r²SCAN+U can choose the wrong magnetic order, or give one to a crystal that really has none."], "structure": {"cell": {"a": 5.092, "c": 8.917}, "sites": [["Co", "2b", 0, 0, 0], ["Pd", "2c", "1/3", "2/3", 0.25], ["Te", "2d", "2/3", "1/3", 0.25], ["O", "12i", 0.0085, 0.3541, 0.6314]], "relaxed_in": "r²SCAN+U (U = 2.3 eV on Co)", "starting_structure": "a calculated one from the Alexandria database"}, "values": {"is_altermagnet": true, "largest_spin_moment_within_a_sphere_μB": 2.66, "wave_type": "g", "mean_splitting_in_the_top_1_eV_of_filled_states_eV": 0.021, "mean_splitting_in_the_bottom_1_eV_of_empty_states_eV": 0.017, "largest_splitting_in_those_filled_states_eV": 0.169, "is_clearly_below_other_sorts_of_order": null, "best_other_order_less_best_altermagnet_meV_per_magnetic_atom": 0.6}, "ground_state": {"method": "r²SCAN+U", "program": "dft", "energy_above_hull_meV_per_atom": 0, "magnetic_order": "antiferromagnetic"}, "notes_on_the_results": {"notes": ["It is an altermagnet, of g-wave type. No translation or inversion takes one spin's atoms to the other's, but a twofold rotation does. So the two spins' bands are split, with a sign that changes across four surfaces through Γ. Of the orders that were searched, the best that isn't an altermagnet lies 0.6 meV per Co higher. That compares the best order of each sort on the structure and k-points of the search's rougher runs, and so leaves out what each gains by relaxing. An order that alternates from cell to cell is no altermagnet. For each of the 3 distinct ways to double the cell, the one that is most like this order was also run, with no atom moved from this order's own relaxed structure. The lowest of those, which alternates across the (101) planes, lies 1 meV per Co higher. The energy that is given for the best other order counts the lowest of the doubled cells too.", "The splittings leave out spin–orbit coupling, and are between each band and the same band of the other spin at its k-point. A mean splitting is over a mesh of 1,009 k-points that is skewed to keep off the planes where symmetry allows no splitting. The largest splitting found in the top 1 eV of the filled states is 0.17 eV, between −0.62 and −0.45 eV from the valence top, at a point near k = (0.3, 0.09, 0.28). Bands are paired in order of energy, which understates a splitting where they cross. Here k is in the reciprocal axes of the conventional cell."]}, "run_times": {"this_property": ["r²SCAN+U single point with band energies, 2 runs (18 atoms, 320 k-points, bands at 252 k-points, spin-polarised): 31 to 35 s each on 16 vCPUs (AMD EPYC).", "r²SCAN+U single point, 4 runs (spin-polarised): from 12 s (18 atoms, 144 k-points) to 55 s (36 atoms, 72 k-points) on 16 vCPUs (AMD EPYC), summing to 2.1 min.", "Together these used 52 vCPU-minutes."]}}